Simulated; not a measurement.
{"formula": "Dy2O3", "space_group": "Ia-3", "property": "a dopant's or impurity's charge states, levels and formation energy", "of": {"defect": "K on Dy's site", "site": ["Dy", "8a", 0, 0, 0]}, "series": ["Guests on Dy's site in Dy2O3 (Ia-3)", "K on Dy's site in different crystals"], "results": {"r²SCAN": {"method": {"name": "r²SCAN supercell at one k-point, searched from several starting structures in PBEsol, corrected for its size, and set against HSE06's band edges, with the energies of the states that are stable or nearly so from a larger supercell of 160 atoms", "program": "VASP 6.6.1 for the supercells and the alignment of the band edges, and our DFT code for the host's permittivities, gap in HSE06 and competing phases, with our own scripts for the search, the relaxations and the size correction", "known_error": "As it's run here, against 16 measured levels of s and p elements on a site (12 in Si or Ge), this method was 0.09 eV off on average, or 7% of the gap (34% at worst), where guessing mid-gap is 31% off. That passed our mark. It gave no value for 2 more. The tests of the method as it's run here weren't blind: the calculation, and our rules for which values count, were refined after results on those cases had been seen, though nothing was fitted to them. Localised holes have come out as much as 0.8 eV too deep, which for Zn in Ga₂O₃ was 108% of the measured depth. Formation energies were checked only for 8 interstitial 3d metals in Si, and were 0.43 eV (16%) from measured ones on average, and mostly too low.", "formation_energies": "They are VASP's, all lowered by 0.29 eV, which is our DFT code's difference from it on single points at a charge of −2, each with its own elements. That is because VASP's PAW files here are lighter. For these runs in our DFT code, VASP's structures were stretched evenly by 0.67% in length, to its own lattice for this crystal."}, "values": {"host_band_gap_in_HSE06_eV": 5.45, "stable_charges": [0, -1, -2], "further_charges_may_be_stable": true, "transition_levels": [{"charges": "0/-1", "above_valence_band_eV": null, "below_conduction_band_eV": null}, {"charges": "-1/-2", "rests_on": "the carrier's orbital in the distorted cell without it, which avoids self-interaction", "above_valence_band_eV": 1.47, "below_conduction_band_eV": 3.99, "kind": "hole localised at the defect"}], "formation_energy_with_fermi_level_at_valence_band_top_eV": {"0": null, "-1": 4.83, "-2": 6.29}, "formation_energy_with_fermi_level_in_mid_gap_eV": 0.84, "growth_for_these_energies": {"favours_the_defect": "most", "chemical_potentials_from_elements_at_0_K_eV": {"K": -1.84, "Dy": -7.83}, "in_equilibrium_with": ["O₂ gas at 1000 K and 1 bar", "solid KDyO₂ from the Materials Project"]}, "unpaired_electrons_outside_4f_shells": {"-1": 1, "-2": 0}, "capture_of_a_carrier": {"charge_before": -1, "captures": "electron", "zero_phonon_line_eV": 3.99, "relaxation_energy_eV": 1.04, "mean_phonon_energy_meV": 45, "huang_rhys_factor": 22.9, "classical_barrier_to_nonradiative_capture_eV": 2.1, "emission_peak_if_radiative_eV": 2.95, "emission_width_at_300_K_eV": 0.61}}, "bader_charges": {"method": "Bader's partition of r²SCAN's density in our DFT code, on VASP's structures and spins, in units of e. They are usually much smaller than formal charges. For these runs in our DFT code, VASP's structures were stretched evenly by 0.67% in length, to its own lattice for this crystal.", "by_the_cell's_charge": {"−2": {"guest": 0.79, "atom_that_it_replaces": 2.17, "nearest_neighbours": [{"element": "O", "count": 6, "mean_charge": -1.42, "in_the_perfect_crystal": -1.44}]}}}, "second_code": {"method": "Our DFT code repeated the stable states in r²SCAN as single points on VASP's structures and spins, with its own PAW files and its own energies of the elements. It then searched each for a lower electronic state, with the spin free and the atoms held. The structures, the band edges, any change in a larger supercell and any hydrogen-like estimate are taken from the first calculation, so those aren't checked. For these runs in our DFT code, VASP's structures were stretched evenly by 0.67% in length, to its own lattice for this crystal. For a localised carrier only the closed shell at its structure was repeated, since its energy is taken from that.", "levels_above_valence_band": {"(−1/−2)": {"VASP_eV": 1.47, "dft_eV": 1.43, "difference_as_percent_of_the_gap": -0.6}}, "formation_energy_from_the_elements_in_mid_gap": {"VASP_eV": 7.13, "dft_eV": 6.83, "difference_as_percent": -4.1}, "search_by_charge": {"−2": "It found no state more than 0.05 eV lower."}}}, "HSE06": {"method": {"name": "HSE06 supercell at one k-point, with the atoms relaxed from where r²SCAN left them after a search in PBEsol, and from its own state with a further hole, and corrected for its size, with r²SCAN's changes of energy in a larger supercell of 160 atoms", "program": "Our DFT code, after the semilocal runs in VASP 6.6.1, with our own scripts for the search, the relaxations and the size correction", "known_error": "As it's run here, against 18 measured levels of s and p elements on a site (13 in Si or Ge), this method was 0.08 eV off on average, or 9% of the gap (36% at worst), and mostly too high, where guessing mid-gap is 32% off. That passed our mark. The tests of the method as it's run here weren't blind: the calculation, and our rules for which values count, were refined after results on those cases had been seen, though nothing was fitted to them. It usually binds a localised hole less deeply than the study in r²SCAN does."}, "values": {"host_band_gap_eV": 5.46, "stable_charges": [0, -1, -2], "further_charges_may_be_stable": true, "transition_levels": [{"charges": "0/-1", "above_valence_band_eV": 0.85, "below_conduction_band_eV": 4.61}, {"charges": "-1/-2", "above_valence_band_eV": 1.06, "below_conduction_band_eV": 4.4}], "capture_of_a_carrier": {"charge_before": -1, "captures": "electron", "zero_phonon_line_eV": 4.4, "relaxation_energy_eV": 1.18, "mean_phonon_energy_meV": 45, "huang_rhys_factor": 26.2, "classical_barrier_to_nonradiative_capture_eV": 2.2, "emission_peak_if_radiative_eV": 3.22, "emission_width_at_300_K_eV": 0.65}}}, "DD-RSH-CAM": {"method": {"name": "DD-RSH-CAM supercell at one k-point, with the atoms relaxed from where r²SCAN left them after a search in PBEsol, and also from where the other hybrid did, and from its own state with a further hole, and corrected for its size, with r²SCAN's changes of energy in a larger supercell of 160 atoms", "program": "Our DFT code, after the semilocal runs in VASP 6.6.1, with our own scripts for the search, the relaxations and the size correction", "known_error": "As it's run here, against 16 measured levels of s and p elements on a site (13 in Si or Ge), this method was 0.10 eV off on average, or 10% of the gap (42% at worst), and mostly too high, where guessing mid-gap is 31% off. That passed our mark. It gave no value for 2 more. The tests of the method as it's run here weren't blind: the calculation, and our rules for which values count, were refined after results on those cases had been seen, though nothing was fitted to them. Localised holes have come out over 1 eV too deep, which for Li in MgO is over 150% of the measured depth."}, "values": {"host_band_gap_eV": 6.73, "stable_charges": [0, -1, -2], "further_charges_may_be_stable": true, "transition_levels": [{"charges": "0/-1", "above_valence_band_eV": 2.06, "below_conduction_band_eV": 4.67}, {"charges": "-1/-2", "above_valence_band_eV": 2.26, "below_conduction_band_eV": 4.47}], "capture_of_a_carrier": {"charge_before": -1, "captures": "electron", "zero_phonon_line_eV": 4.47, "relaxation_energy_eV": 1.34, "mean_phonon_energy_meV": 44, "huang_rhys_factor": 30.1, "classical_barrier_to_nonradiative_capture_eV": 1.84, "emission_peak_if_radiative_eV": 3.13, "emission_width_at_300_K_eV": 0.69}}}}, "agreement": "The functionals r²SCAN, HSE06 and DD-RSH-CAM agree that this defect can turn negative (an acceptor level), and that it is stable at a charge of 0, −1 and −2. A level counts here however deep it is, and needn't dope the crystal. Further charges may be stable in each. Of the levels that can be compared, (−1/−2) differs most: r²SCAN, HSE06 and DD-RSH-CAM put it 27%, 19% and 34% of the way up their gaps, and differ by 15% of the gap. Levels that aren't settled in r²SCAN are left out of this comparison, and may differ more. These results aren't independent: the hybrids start from r²SCAN's structures and spins, from each other's, or from their own with a further hole, and try no other charge, and r²SCAN takes HSE06's band edges.", "formation_energy_from_the_elements_in_mid_gap": {"about": "The guest comes from its element at 0 K, and any atom that it replaces returns to its own, so no compound limits their chemical potentials. The Fermi level is in the middle of HSE06's gap, and each method has its own lowest charge there. The elements have r²SCAN's structures and magnetic orders in each method, but for weak moments and moves worth under 0.05 eV, and any change that r²SCAN found in a larger supercell is added in each, unless the notes on HSE06 say otherwise. Unless it's noted otherwise, the r²SCAN and rev-vdW-DF2 values are VASP's, shifted by our DFT code's difference from it on single points in r²SCAN. The HSE06 value comes from the same code and supercells as its levels, with no dispersion forces. The rev-vdW-DF2 value comes from single points in VASP on r²SCAN's structures and spins, at each charge within 0.5 eV of the lowest in r²SCAN. HSE06's and rev-vdW-DF2's formation energies haven't been checked against measurements. The shift of VASP's values is 0.29 eV downwards. The 4f electrons of Dy are held in the core, in the metal too, which may move all these values alike by some tenths of an eV.", "r²SCAN": {"program": "VASP, shifted towards our DFT code", "charge": -2, "energy_eV": 6.83}, "HSE06": {"no_value": "It isn't settled in this method."}, "rev-vdW-DF2": {"program": "VASP, shifted towards our DFT code", "charge": -2, "energy_eV": 6.4}, "agreement": {"on_the_sign": "they agree", "spread_eV": 0.43, "spread_as_percent_of_the_mean_size": 7}}, "explaining_quantities": {"about": "These are for the first supercell, and the charges that came out stable, except those whose energy is only an estimate. Each functional relaxes from the last one's structure, and stops once it's predicted to gain under 8 meV more (16 in r²SCAN, after its first step), so distances may be a few hundredths of an Å off its own minimum, or still the last one's. One k-point can split bonds that should be equal, by as much as 6% for a soft centre in a narrow gap, and so a splitting of that size doesn't show a real distortion. A guest's move off its site may be false too. Orbitals are Kohn–Sham ones at the supercell's one k-point, which misses the band edges, and count from that functional's own valence-band top with no correction for the cell's charge, so they aren't transition levels. The nearest atoms needn't all be bonded.", "host_band_edges_on_r²SCAN's_structure_with_the_mean_potentials_aligned": {"r²SCAN": {"valence_band_top_eV": 0.0, "conduction_band_bottom_eV": 4.52}, "HSE06": {"valence_band_top_eV": -0.75, "conduction_band_bottom_eV": 4.7}}, "host_static_permittivity_in_r²SCAN_principal_values": [12.7, 12.7, 12.7], "r²SCAN": {"moments_and_shares": "within VASP's atomic spheres", "nearest_atoms_of_the_replaced_atom_Å": {"O": [2.28, 2.28, 2.28, 2.28, 2.28, 2.28]}, "by_charge": {"-1": {"nearest_atoms_Å": {"O": [2.55, 2.56, 2.56, 2.57, 2.57, 2.6]}, "guest_off_its_site_Å": 0.01, "largest_move_of_a_host_atom_Å": 0.34, "percent_of_the_trapped_carrier_on_the_guest": 2}, "-2": {"no_atom_moved_in_this_functional": true, "nearest_atoms_Å": {"O": [2.57, 2.57, 2.57, 2.58, 2.58, 2.58]}, "guest_off_its_site_Å": 0.01, "largest_move_of_a_host_atom_Å": 0.31, "the_cell's_moment_μB": 0, "highest_filled_orbital": {"eV": 0.2, "percent_on_the_guest": 1}, "lowest_empty_orbital": {"eV": 5.06, "percent_on_the_guest": 1}}}}, "HSE06": {"moments_and_shares": "Hirshfeld's and Voronoi's, in our DFT code", "nearest_atoms_of_the_replaced_atom_Å": {"O": [2.28, 2.28, 2.28, 2.28, 2.28, 2.28]}, "by_charge": {"0": {"nearest_atoms_Å": {"O": [2.51, 2.51, 2.53, 2.55, 2.59, 2.61]}, "guest_off_its_site_Å": 0.07, "largest_move_of_a_host_atom_Å": 0.32, "the_cell's_moment_μB": 2, "moment_on_the_guest_μB": 0.03, "highest_filled_orbital": {"eV": 0.1, "percent_on_the_guest": 1}, "lowest_empty_orbital": {"eV": 1.6, "percent_on_the_guest": 2}}, "-1": {"nearest_atoms_Å": {"O": [2.54, 2.54, 2.55, 2.55, 2.56, 2.6]}, "guest_off_its_site_Å": 0.02, "largest_move_of_a_host_atom_Å": 0.34, "the_cell's_moment_μB": 1, "moment_on_the_guest_μB": 0.01, "highest_filled_orbital": {"eV": 0.14, "percent_on_the_guest": 1}, "lowest_empty_orbital": {"eV": 1.68, "percent_on_the_guest": 2}}, "-2": {"nearest_atoms_Å": {"O": [2.55, 2.55, 2.55, 2.55, 2.55, 2.55]}, "guest_off_its_site_Å": 0.0, "largest_move_of_a_host_atom_Å": 0.28, "the_cell's_moment_μB": 0, "highest_filled_orbital": {"eV": 0.2, "percent_on_the_guest": 1}, "lowest_empty_orbital": {"eV": 6.01, "percent_on_the_guest": 1}}}}, "DD-RSH-CAM": {"moments_and_shares": "Hirshfeld's and Voronoi's, in our DFT code", "nearest_atoms_of_the_replaced_atom_Å": {"O": [2.28, 2.28, 2.28, 2.28, 2.28, 2.28]}, "by_charge": {"0": {"nearest_atoms_Å": {"O": [2.49, 2.49, 2.52, 2.54, 2.57, 2.59]}, "guest_off_its_site_Å": 0.11, "largest_move_of_a_host_atom_Å": 0.28, "the_cell's_moment_μB": 2, "moment_on_the_guest_μB": 0.03, "highest_filled_orbital": {"eV": 0.12, "percent_on_the_guest": 1}, "lowest_empty_orbital": {"eV": 3.84, "percent_on_the_guest": 3}}, "-1": {"nearest_atoms_Å": {"O": [2.51, 2.53, 2.54, 2.54, 2.55, 2.58]}, "guest_off_its_site_Å": 0.04, "largest_move_of_a_host_atom_Å": 0.3, "the_cell's_moment_μB": 1, "moment_on_the_guest_μB": 0.01, "highest_filled_orbital": {"eV": 0.16, "percent_on_the_guest": 1}, "lowest_empty_orbital": {"eV": 3.93, "percent_on_the_guest": 3}}, "-2": {"nearest_atoms_Å": {"O": [2.55, 2.55, 2.55, 2.55, 2.55, 2.55]}, "guest_off_its_site_Å": 0.0, "largest_move_of_a_host_atom_Å": 0.28, "the_cell's_moment_μB": 0, "highest_filled_orbital": {"eV": 0.21, "percent_on_the_guest": 1}, "lowest_empty_orbital": {"eV": 7.32, "percent_on_the_guest": 1}}}}}, "structure": {"host": {"relaxed_in": "r²SCAN", "relaxed_by": "VASP 6.6.1", "cell": {"a": 10.599}, "sites": [["Dy", "8a", 0, 0, 0], ["Dy", "24d", 0.2823, 0, 0.25], ["O", "48e", 0.0986, 0.1412, 0.6295]], "starting_structure": "a calculated one from the Materials Project"}, "defect_in_r²SCAN": {"supercell_vectors_Å": [[0.0, 0.0, -10.599], [0.0, 10.599, 0.0], [10.599, 0.0, 0.0]], "the_16_nearest_atoms_from_the_guest_by_charge_Å": {"-1": [["O", 1.48, -1.26, 1.66], ["O", -1.25, 1.66, 1.49], ["O", 1.24, -1.68, -1.49], ["O", 1.66, 1.49, -1.27], ["O", -1.69, -1.5, 1.23], ["O", -1.46, 1.27, -1.74], ["Dy", 2.63, -2.33, 0.02], ["Dy", -0.04, -2.65, 2.31], ["Dy", -2.33, 0.01, 2.65], ["Dy", 2.33, -0.05, -2.66], ["Dy", -2.69, 2.34, 0.06], ["Dy", 0.15, 2.72, -2.39], ["Dy", 2.98, -0.05, 2.64], ["Dy", -0.03, 2.64, 2.99], ["Dy", 2.66, 2.98, -0.03], ["Dy", -2.65, -3.01, 0.02]], "-2": [["O", 1.26, -1.68, -1.49], ["O", -1.68, -1.49, 1.26], ["O", 1.68, 1.5, -1.25], ["O", -1.25, 1.68, 1.5], ["O", -1.5, 1.26, -1.67], ["O", 1.5, -1.25, 1.68], ["Dy", 2.33, -0.03, -2.64], ["Dy", -2.64, 2.33, -0.03], ["Dy", 0.04, 2.65, -2.33], ["Dy", 2.65, -2.33, 0.04], ["Dy", -0.03, -2.64, 2.34], ["Dy", -2.33, 0.03, 2.65], ["Dy", -2.99, 0.04, -2.64], ["Dy", 0.04, -2.65, -2.99], ["Dy", -2.65, -2.99, 0.04], ["Dy", 2.65, 2.99, -0.03]]}}}, "notes": {"on all the methods": ["Charges from 0 to −2 were calculated, in a supercell of 80 atoms whose images lie 10.6 Å apart. There, at one mean-value k-point, away from Γ, VASP relaxed 84 defect structures with PBEsol, and then, with r²SCAN, the best at each charge that the defect held. A relaxation stops, often at its first step in the second functional, once it is predicted to gain under 4 meV more in the first or 8 meV in the second (16 after its first step), and that gain is counted. One that runs out of steps may have up to 50 meV left. The size correction (after Kumagai and Oba) uses a static permittivity of 12.7. Of the structures in PBEsol, 20 began from random distortions on the reported site, at charges of 0, −1 and −2, and one of these came to no usable end. Where PBEsol left other forms near the best there, the lowest few were relaxed in r²SCAN too. That stage found no clearly lower state that is counted. Each of two sites of Dy had its own search through the charges. The numbers here are for the site Dy1, on which the defect costs least in PBEsol at a charge of −2.", "The levels on the other site are only for information, and are from r²SCAN's energies in the first supercell, counted from HSE06's valence-band top. On Dy2 it costs 0.25 eV more in mid-gap, and has (+1/−1) unsettled at 0.62 eV; (−1/−2) at 1.55 eV.", "Only the nearest neighbours are listed, so longer bonds may be left out.", "An element's sites are numbered in the order in which the structure lists them.", "Every value leaves out spin–orbit coupling, which in r²SCAN narrows the host's gap by 0.02 eV (0%).", "The host was relaxed with its symmetry kept. On a coarser k-mesh that both codes took, VASP's gap with the supercell's PAW files differs from our DFT code's in HSE06 by +0.041 eV (+0.7%), and in DD-RSH-CAM by +0.044 eV (+0.7%). The conduction-band bottom is set by our DFT code's gap, so depths below it from VASP's cells would change by as much against VASP's own.", "DD-RSH-CAM's share of exact exchange comes from the electronic permittivity in r²SCAN, and wasn't made self-consistent. Fitted to the screening in the random-phase approximation on r²SCAN's bands, its inverse range is 1.41 Å⁻¹.", "The search can still miss a lower structure. In 91 settled defects of a random sample, twelve further random starting structures at each charge that they held lowered the least energy at some Fermi level by over 0.1 eV in 11, in r²SCAN's first supercell. The median of those falls was 0.4 eV (17% of the gap), and the largest 1.9 eV. Counting unstable charges too, 27 of 424 states fell by over 0.1 eV. This record's values include no such further random structures.", "Our DFT code ran the hybrids, and any G₀W₀, on VASP's lattice, where its own r²SCAN has this crystal under a pressure of 3.3 GPa. ", "To scale any error here, 0.1 eV is 1.8% of this crystal's gap in HSE06. The tests and other runs of ours that the methods' notes cite mostly used earlier builds of the programs."], "on r²SCAN": ["Aligned by the mean electrostatic potential, HSE06's valence-band top lies 0.75 eV below r²SCAN's, and its conduction-band bottom 0.18 eV above r²SCAN's, whose gap is 4.52 eV with the supercell's settings. The 4f electrons of Dy are held in the core, so any band edge, level or trapping that they would bring is left out. Unless it is said below, a deep level stays put while those edges move, so its depth changes by that edge's shift.", "With r²SCAN, VASP also relaxed the states that are stable or nearly so in a larger supercell, of 160 atoms whose images lie 15.0 Å apart, and corrected them likewise. That changed their energies by +0.01 eV at −1, 0.00 eV at −1 with the hole trapped and −0.04 eV at −2. The results include those changes, while the structures and the relaxation that follows a capture are the first cell's. Any other charge takes the change of the nearest one that was repeated without a trapped carrier. Counting from the valence-band top, the first cell alone gave (0/−1) not settled; (−1/−2) at 1.50 eV.", "The level (0/−1) isn't given: a further hole may well be held like the one before it, but this method can't show how deeply. At the level (−1/−2) the hole is localised on a single O (one with 3 Dy and 1 K neighbours). Its energy is taken from the orbital that it empties, in the distorted cell with that orbital filled, since r²SCAN would spread it out, and moves with the valence-band top from r²SCAN to HSE06. It isn't known whether the defect can turn positive.", "At a charge of −2, it has 6 O at 2.57 Å, where Dy had 6 O at 2.28 Å. At a charge of −1 the defect has the localised hole. 67% of its orbital is on one O, with 10% on another O nearby. The first O's 3 bonds to Dy, of 2.16 to 2.28 Å, lengthen by between 0.09 and 0.15 Å, and its bond to K, of 2.58 Å, lengthens by 0.03 Å.", "At a charge of 0 it or the atoms near it can rearrange, but the best such structure that was found misses being stable by 0.32 eV where it comes nearest: it has 6 O at 2.46 to 2.70 Å, where Dy had 6 O at 2.28 Å, and lies 0.6 Å off the site, and one O atom has moved 1.5 Å off its site, and two O have formed a bond of 1.50 Å.", "At a charge of −1 the defect can capture an electron from the conduction-band bottom, which frees 3.99 eV. The atoms then move, by 3.1 amu^½ Å in mass-weighted distance, and give 1.04 eV to phonons, so the emission peaks at 2.95 eV. Of that relaxation, 0.29 eV is the correction for the cell's size, mostly for the ions' polarisation beyond it. The motion and its forces are only those within the cell. By the forces that set off that motion, the phonons' mean energy is 45 meV, and so the Huang–Rhys factor is 23. That makes the band 0.51 eV wide at half its height in the cold, and 0.61 eV at 300 K. The two states' parabolas cross 2.1 eV up, which is the classical barrier to capture without light. Any error in HSE06's gap passes into these energies. Stiff modes rule the phonons' mean energy, so the Huang–Rhys factor is a lower bound. In our tests of an earlier version of this method in GaN, emission peaks were 0.15 to 0.9 eV too low, or 4 to 26% of its gap.", "These further numbers aren't settled. By r²SCAN's own states, at 0, −1 and −2, without the trapped one, (0/−1) lies 0.08 eV above the valence-band top.", "By this method a hole also traps itself in the perfect crystal, by 0.48 eV, so no more than the rest of its depth binds it to the defect.", "These numbers aren't settled, and are only for information. With the Fermi level at the valence-band top, the formation energy came out at 4.65 eV or less at a charge of 0. A bound isn't a run's energy, but that of the next charge with a weakly bound carrier added.", "O₂ is taken as no richer than at 1000 K and 1 bar, and all else is at 0 K. With the Fermi level less than 2.31 eV below the conduction-band bottom its energy is below zero, so it would form until it had pushed the Fermi level back.", "HSE06 often makes so wide a gap too narrow, by a few tenths of an eV or, in the widest, by over 2 eV, so levels may lie further from one edge or both than is given, and one just inside the true gap may be missed. The edges' error also passes into the formation energies of charged states, and of those with a shallow or localised carrier.", "The chemical potentials rest on energies at 0 K in r²SCAN, by our DFT code, of the elements, the host and any competing phases, each relaxed within its symmetry and searched for lower magnetic states in small cells. Those phases were picked from lists of known and predicted crystals by earlier calculations and learned potentials' estimates, so one may have been missed. Unmeasured cells that seem to be only the host with a little of the guest weren't counted.", "The potentials depend on a compound of which our lists have no measured structure. If it isn't really so stable, the defect would usually cost less.", "In our DFT code's runs too the 4f electrons of Dy were held in the core, which can put a potential that is counted from the metal some tenths of an eV off."], "on HSE06": ["Our DFT code then relaxed the perfect cell and five of the defect's structures in HSE06, on the same lattice. The perfect cell's atoms hardly moved. The valence-band top and the gap of 5.46 eV are HSE06's by our DFT code for the crystal's own cell, whose atoms were relaxed likewise, but on a k-mesh and with its symmetry kept. That widened the gap by 0.01 eV. The 4f electrons of Dy are held in the core, so any band edge, level or trapping that they would bring is left out.", "At each structure's end our DFT code searched for a lower electronic state, with the net spin free. The atoms were held in that search, so it can miss a state that is lower only once they have moved. For the states that count it found none more than 0.03 eV lower.", "At a charge of 0 the defect was also relaxed from this hybrid's state at a charge of −1, with a further hole put on another O nearby, which gave the state that counts, whose gain on relaxing is from there. It takes the larger supercell's change at −1, whatever is said of its own charge.", "With r²SCAN, VASP also relaxed the states that are stable or nearly so in a larger supercell, of 160 atoms whose images lie 15.0 Å apart, and corrected them likewise. That changed their energies by 0.00 eV at −1 and −0.04 eV at −2. HSE06 wasn't run in that cell, and its energies at those charges are given the same changes. Any other charge takes the change of the nearest one that was repeated without a trapped carrier. Where its own hole is spread and not trapped, that state takes the change of the one without it.", "As the Fermi level rises through the gap, the defect's charge goes from 0 to −1, then −2. (0/−1) lies 0.85 eV above the valence-band top and 4.61 eV below the conduction-band bottom. (−1/−2) lies 1.06 eV above the valence-band top and 4.40 eV below the conduction-band bottom. No positive state was found to be stable in the gap.", "Counting from the valence-band top, the study from r²SCAN's energies, in HSE06's gap of 5.45 eV on r²SCAN's structure, has (0/−1) not settled; (−1/−2) at 1.47 eV. That study's energy at a charge of −1 isn't plain r²SCAN's, whose self-interaction tends to spread a carrier. The trapped hole's energy is taken from its orbital, as calculated in the same structure without that carrier.", "At a charge of −2, it has 6 O at 2.55 Å, where Dy had 6 O at 2.28 Å. At a charge of −1, with one unpaired electron and 75% of the atoms' spin on one O, it has 6 O at 2.54 to 2.60 Å, where Dy had 6 O at 2.28 Å. At a charge of 0, with two unpaired electrons and 76% of the atoms' spin on two O, it has 6 O at 2.51 to 2.61 Å, where Dy had 6 O at 2.28 Å.", "The defect's own relaxation in HSE06 gained 0.57 eV at 0, 0.39 eV at −1 and 0.01 eV at −2. With self-interaction taken out, the study in r²SCAN traps a hole 1.47 eV from the valence-band top, at a charge of −1. Methods can differ by half an eV or more on such a carrier, even on one structure.", "At a charge of −1 the defect can capture an electron from the conduction-band bottom, which frees 4.40 eV. The atoms then move, by 3.5 amu^½ Å in mass-weighted distance, and give 1.18 eV to phonons, so the emission peaks at 3.22 eV. Of that relaxation, 0.30 eV is the correction for the cell's size, mostly for the ions' polarisation beyond it. The motion and its forces are only those within the cell. By the forces that set off that motion, the phonons' mean energy is 45 meV, and so the Huang–Rhys factor is 26. That makes the band 0.54 eV wide at half its height in the cold, and 0.65 eV at 300 K. The two states' parabolas cross 2.2 eV up, which is the classical barrier to capture without light. Any error in HSE06's gap passes into these energies. Stiff modes rule the phonons' mean energy, so the Huang–Rhys factor is a lower bound. This hybrid's light, as it's calculated here, wasn't checked against measurement.", "No run was made at a positive charge, since the search stops where PBEsol shows no level of the defect's own for more holes, so such a state isn't ruled out.", "The charge −1 is stable by only 0.11 eV, which is within this method's error, so it may not be stable at all. HSE06 often makes so wide a gap too narrow, by a few tenths of an eV or, in the widest, by over 2 eV, so levels may lie further from one edge or both than is given, and one just inside the true gap may be missed.", "The search can miss holes that are trapped on separate anions, and the hybrid was given a further start for them only where its notes say so, on one choice of atoms. So a state with several holes may lie lower than any here, by some tenths of an eV or more, which would move or add levels on the valence band's side.", "A further hole began with its spin parallel to the others. "], "on DD-RSH-CAM": ["Our DFT code then relaxed the perfect cell and six of the defect's structures in DD-RSH-CAM, on the same lattice. The perfect cell's atoms hardly moved. The valence-band top and the gap of 6.73 eV are DD-RSH-CAM's by our DFT code for the crystal's own cell, whose atoms were relaxed likewise, but on a k-mesh and with its symmetry kept. That narrowed the gap by 0.01 eV. The 4f electrons of Dy are held in the core, so any band edge, level or trapping that they would bring is left out. DD-RSH-CAM's share of exact exchange falls from 100% at short range to 25% at long range, which is the inverse of the crystal's electronic permittivity, and is half way between at 0.3 Å.", "At each structure's end our DFT code searched for a lower electronic state, with the net spin free. The atoms were held in that search, so it can miss a state that is lower only once they have moved. For the states that count it found none more than 0.03 eV lower.", "At a charge of −1 the defect was also relaxed from the structure and spin that it first had in HSE06, which gave no clearly lower state that it holds tightly. At a charge of 0 the defect was also relaxed from this hybrid's state at a charge of −1, with a further hole put on another O nearby, which gave the state that counts, whose gain on relaxing is from there. It takes the larger supercell's change at −1, whatever is said of its own charge.", "With r²SCAN, VASP also relaxed the states that are stable or nearly so in a larger supercell, of 160 atoms whose images lie 15.0 Å apart, and corrected them likewise. That changed their energies by 0.00 eV at −1 and −0.04 eV at −2. DD-RSH-CAM wasn't run in that cell, and its energies at those charges are given the same changes. Any other charge takes the change of the nearest one that was repeated without a trapped carrier. Where its own hole is spread and not trapped, that state takes the change of the one without it.", "As the Fermi level rises through the gap, the defect's charge goes from 0 to −1, then −2. (0/−1) lies 2.06 eV above the valence-band top and 4.67 eV below the conduction-band bottom. (−1/−2) lies 2.26 eV above the valence-band top and 4.47 eV below the conduction-band bottom. No positive state was found to be stable in the gap.", "Counting from the valence-band top, the study from r²SCAN's energies, in HSE06's gap of 5.5 eV, has (0/−1) not settled; (−1/−2) at 1.47 eV. That puts (−1/−2) 3.99 eV below HSE06's conduction-band bottom. That study's energy at a charge of −1 isn't plain r²SCAN's, whose self-interaction tends to spread a carrier. The trapped hole's energy is taken from its orbital, as calculated in the same structure without that carrier.", "At a charge of −2, it has 6 O at 2.55 Å, where Dy had 6 O at 2.28 Å. At a charge of −1, with one unpaired electron and 86% of the atoms' spin on one O, it has 6 O at 2.51 to 2.58 Å, where Dy had 6 O at 2.28 Å. At a charge of 0, with two unpaired electrons and 86% of the atoms' spin on two O, it has 6 O at 2.49 to 2.59 Å, where Dy had 6 O at 2.28 Å.", "The defect's own relaxation in DD-RSH-CAM gained 0.54 eV at 0, 0.04 eV at −1 and 0.01 eV at −2. With self-interaction taken out, the study in r²SCAN traps a hole 1.47 eV from the valence-band top, at a charge of −1. Methods can differ by half an eV or more on such a carrier, even on one structure.", "At a charge of −1 the defect can capture an electron from the conduction-band bottom, which frees 4.47 eV. The atoms then move, by 3.7 amu^½ Å in mass-weighted distance, and give 1.34 eV to phonons, so the emission peaks at 3.13 eV. Of that relaxation, 0.32 eV is the correction for the cell's size, mostly for the ions' polarisation beyond it. The motion and its forces are only those within the cell. By the forces that set off that motion, the phonons' mean energy is 44 meV, and so the Huang–Rhys factor is 30. That makes the band 0.57 eV wide at half its height in the cold, and 0.69 eV at 300 K. The two states' parabolas cross 1.8 eV up, which is the classical barrier to capture without light. Any error in DD-RSH-CAM's gap passes into these energies. Stiff modes rule the phonons' mean energy, so the Huang–Rhys factor is a lower bound. This hybrid's light, as it's calculated here, wasn't checked against measurement.", "No run was made at a positive charge, since the search stops where PBEsol shows no level of the defect's own for more holes, so such a state isn't ruled out.", "The charge −1 is stable by only 0.10 eV, which is within this method's error, so it may not be stable at all. In our tests on oxides of Zn, Cd or main-group metals, DD-RSH-CAM's gap was usually wider than the measured one, in nine of them by 0.7 eV on average. So this gap may be too wide, and levels may lie nearer one edge or both than is given.", "The search can miss holes that are trapped on separate anions, and the hybrid was given a further start for them only where its notes say so, on one choice of atoms. So a state with several holes may lie lower than any here, by some tenths of an eV or more, which would move or add levels on the valence band's side.", "A further hole began with its spin parallel to the others. "]}, "run_times": ["HSE06 single point, with a search for lower states, in our DFT code, 2 runs (80 atoms): 193 to 390 s each on 8 vCPUs (AMD EPYC).", "HSE06 relaxation, with a search for lower states, in our DFT code, 6 runs (80 atoms): 262 to 4,151 s each on 8 vCPUs (AMD EPYC, Intel Xeon).", "HSE06 band edges of the host in our DFT code (40 atoms): 62 s on 16 vCPUs (AMD EPYC).", "HSE06 relaxation of the host's own cell in our DFT code (40 atoms): 125 s on 8 vCPUs (AMD EPYC).", "HSE06 band edges of the host in our DFT code (40 atoms): 200 s on 8 vCPUs (Intel Xeon).", "DD-RSH-CAM single point, with a search for lower states, in our DFT code, 2 runs (80 atoms): 250 to 574 s each on 8 vCPUs (AMD EPYC).", "DD-RSH-CAM relaxation, with a search for lower states, in our DFT code, 7 runs (80 atoms): 232 to 5,921 s each on 8 vCPUs (AMD EPYC, Intel Xeon).", "DD-RSH-CAM band edges of the host in our DFT code (40 atoms): 78 s on 16 vCPUs (AMD EPYC).", "DD-RSH-CAM relaxation of the host's own cell in our DFT code (40 atoms): 244 s on 8 vCPUs (AMD EPYC).", "DD-RSH-CAM band edges of the host in our DFT code (40 atoms): 572 s on 8 vCPUs (Intel Xeon).", "HSE06 single point of a reference in our DFT code, 2 runs (1 to 2 atoms): 16 to 31 s each on 8 vCPUs (AMD EPYC).", "r²SCAN single point, with a search for lower states, in our DFT code, 3 runs (80 atoms): 49 to 105 s each on 8 vCPUs (AMD EPYC, Intel Xeon).", "r²SCAN single point of a reference in our DFT code, 2 runs (1 to 2 atoms): 4 s each on 8 vCPUs (AMD EPYC)."]}